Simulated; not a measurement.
{"formula": "SrCu2O2", "space_group": "I4_1/amd", "property": "relaxed structure and ground state", "method": {"name": "vdW-DF2", "program": "VASP 6.6.1", "in_general": "The crystal is relaxed with density functional theory in VASP, a plane-wave PAW code, using vdW-DF2, a nonlocal van der Waals functional, with spin. DFT starts from a learned potential's guess (PET-MAD or PET-OMat) where that lies near the starting structure, and from the starting structure too where the guess goes far. A few collinear magnetic orders are tried wherever a moment survives, and the relaxation keeps the starting symmetry unless such an order lowers it. All this is at 0 K, for perfectly ordered crystals, without zero-point energy, spin–orbit coupling or a Hubbard U. VASP gives the energies, forces and stresses, and our own optimiser moves the atoms and the cell, with the stress corrected for the finite cutoff."}, "structure": {"origin_choice": 2, "cell": {"a": 5.697, "c": 9.979}, "sites": [["Sr", "4a", 0, 0.75, 0.125], ["Cu", "8d", 0, 0, 0.5], ["O", "8e", 0, 0.25, 0.1258]], "relaxed_in": "vdW-DF2", "starting_structure": "a calculated one from the Materials Project", "before_relaxation": {"space_group": "I4_1/amd", "origin_choice": 2, "cell": {"a": 5.451, "c": 9.829}, "sites": [["Sr", "4a", 0, 0.75, 0.125], ["Cu", "8d", 0, 0, 0.5], ["O", "8e", 0, 0.25, 0.1248]]}}, "values": {"volume_Å3_per_atom": 16.19, "density_g_per_cm3": 5.06, "formation_energy_eV_per_atom": -1.704, "band_gap_eV": 1.78, "least_direct_gap_eV": 1.78, "magnetic_order": "none"}, "notes_on_the_results": {"notes": ["Relaxed SrCu₂O₂: space group I4_1/amd, 10 atoms in the primitive cell, 16.19 Å³ per atom, 5.06 g/cm³", "Neighbours: Sr has 6 O (2 at 2.50 and 4 at 2.85 Å, the nearest two 180° apart) [SrO₆ octahedron, uneven bonds]. Cu has 2 O at 1.89 Å (180° apart) and 2 Cu at 2.85 Å. O has 2 Cu at 1.89 Å (98° apart) and 3 Sr (1 at 2.50 and 2 at 2.85 Å). The shortest Sr–Cu distance is 3.42 Å and Sr–Sr 3.79 Å.", "Formation energy: −1.704 eV per atom, from fcc Sr (space group Fm-3m), fcc Cu (space group Fm-3m) and O₂ molecules.", "Magnetism: no moments survive from a start with parallel spins.", "Band gap (vdW-DF2): 1.78 eV, direct, at Γ."]}, "run_times": {"this_calculation": ["VASP, vdW-DF2 single point, 2 runs (10 atoms): 45 s (32 k-points, spin-polarised, light settings) and 78 s (147 k-points) on 16 vCPUs.", "The learned potential PET-OMat, finite-difference Hessian to precondition DFT's relaxation (10 atoms): 8 s on 4 vCPUs (Intel Xeon).", "VASP, vdW-DF2 relaxation (10 atoms, 32 k-points, 4 steps): 2.2 min on 16 vCPUs (AMD EPYC).", "VASP, vdW-DF2 single point with band energies (10 atoms, 75 k-points, bands at 53 k-points): 92 s on 16 vCPUs (Intel Xeon).", "Together these used 93 vCPU-minutes."]}}